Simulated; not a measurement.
{"formula": "C", "crystal": "diamond", "space_group": "Fd-3m", "property": "how much a point defect lowers the lattice thermal conductivity", "of": {"defect": "Fe between the atoms", "charge": 2, "unpaired_electrons": 0, "masses_amu": {"Fe": 55.8}, "1e20_per_cm3_as_percent_of_the_atoms": 0.056}, "series": ["Defects between the atoms in diamond, at a charge of +2, as scatterers of heat", "Fe between the atoms in diamond, at each charge, as a scatterer of heat", "Fe between the atoms in different crystals, at a charge of +2, as a scatterer of heat"], "method": {"programs": "VASP 6.6.1 for the forces, phono3py 4.13 for three-phonon scattering and the Boltzmann equation, FourPhonon 1.3 for four-phonon scattering, and our own scripts for the sum over the three lowest branches, isotope scattering (by Tamura's formula), relaxations, force constants and T-matrix", "steps": ["The defect's spin and starting structure were taken from a separate search of ours in VASP, among several structures. By that search's energies in r²SCAN, set against HSE06's band edges, this is its stable charge for Fermi levels from 0 to 0.26 eV above the valence-band top, in a gap of 5.3 eV.", "It was relaxed in r²SCAN in supercells of 64 and 216 sites, and from r²SCAN's structure in HSE06 and in PBEsol in 64, each at that method's own lattice constants, in a uniform background charge. Since one k-point can distort a defect in the small supercell, r²SCAN relaxed it there with 4 symmetric ones, and the force that one alone then leaves was taken out of the other two methods' relaxations. Its distances and stretching constants are given for the large supercell in r²SCAN, and for the small one in the other two.", "In each of those, force constants were calculated for the guest and its first neighbours, and for any far-moved or spin-bearing atoms and their neighbours, by moves of ±0.02 Å, with symmetry used for equivalent atoms. HSE06 and PBEsol take the change from the small supercell to the large one from r²SCAN. Further out, to about 7 Å, the change in the force constants comes from the defect's strain and the pure crystal's third-order constants.", "Each phonon's rate of scattering is the T-matrix's, which holds to all orders for one defect in an endless crystal (after Mingo and others, 2010). It's averaged over the defect's orientations, multiplied by the concentration, and added to the phonon's other rates. A rate that is given for a frequency is a weighted mean over the phonons within about 12% of it, each scaled to it as the fourth power (or within about 20% and as the square, for the pure crystal's). So near a sharp resonance it can be far from the rate at that very frequency. Mass and bonds interfere, so their separate parts don't add up to the whole. A resonance here is a frequency at which one scattering channel's phase shift rises through an odd multiple of π/2, where that channel scatters as strongly as it can. It may be sharp or very broad, and is counted only if the shift goes on by at least 0.1π before it falls back. The shifts are found with the crystal's spectrum smoothed over about 0.2% of its highest frequency, so a resonance that needs a sharper feature of that spectrum, such as a flat band's edge, isn't counted. In 200 tests on coarser grids of frequencies and wavevectors, 96% gave the same result within 3%. In the others the lowest resonance moved by up to 60%, or was found on only one grid.", "The pure crystal was relaxed in each method, at 0 K and with no thermal expansion. HSE06's was relaxed in r²SCAN with the hybrid's change in the forces and stress added, as found in a supercell of 64 atoms.", "Its harmonic force constants come from moving each atom by ±0.02 Å, in r²SCAN in a supercell of 216 atoms. HSE06's and PBEsol's are those, plus the method's own difference from r²SCAN in 64 atoms. Each supercell has one k-point, away from Γ, and a cutoff of 420 eV.", "Its third- and fourth-order constants were fitted to the forces in small, randomly shaken supercells, in r²SCAN and in PBEsol. HSE06 has no fit of its own. It takes r²SCAN's, with the third order multiplied by 1.06, the ratio of the two methods' cubic forces in one shaken supercell.", "The conductivity is the lattice's alone, with three-phonon, four-phonon and natural isotope scattering, and is a mean over directions unless one is named. Relaxation times were summed over a mesh of 29,791 wavevectors, except in the three lowest branches, which our own script summed over 6,000 distinct ones that crowd towards Γ. There the three- and four-phonon rates are interpolated, with the three-phonon ones near Γ calculated on meshes two and four times as fine. For longer waves than were calculated, both are taken to fall as the square of the frequency. What the full solution of the Boltzmann equation adds to the relaxation times' result was taken from a mesh of 9,261 wavevectors, and the tunnelling between branches was added."], "known_error": "This method missed our pass mark against measurements at 300 K. For 11 impurities that give few free carriers, r²SCAN's added thermal resistivity is typically off by a factor of 1.6, either way, where the mark was 1.5. The worst three are off by 2.5 to 3, and the conductivity itself typically by 22%. Of 21 pairs of their samples that differ clearly, 15 are in the right order. A twelfth impurity gave no result. No interstitial is in that check. It's much worse for dopants that give free carriers. For five in Si, 3C-SiC and GaN, the measured added resistivity is typically four times r²SCAN's, and can be far more, probably because the carriers' own scattering is left out. So these values aren't those of a crystal with that many free carriers. The change in the force constants is cut off beyond the nearest atoms, in every method alike. Against r²SCAN's own forces for a frozen sound wave, on ten dopants, that put the bonds' part of the scattering off by about 10% in the middle of the acoustic band, and by a typical factor of 1.5 (2.7 at worst) at the lowest frequencies tested, either way. Against published calculations of 12 defects, r²SCAN's added resistivity is within 40% for nine. For three shallow dopants it's about two to four times smaller than theirs, which we haven't explained."}, "results": {"r²SCAN": {"mean_conductivity_at_300_K_without_free_carriers_W_per_m_K": {"pure": 2250, "1e17 per cm³": 2220, "1e18 per cm³": 1960, "1e19 per cm³": 1080, "1e20 per cm³": 312, "1e21 per cm³": 87.1}, "defects_per_cm3_that_lower_it_by": {"a tenth": 7.4e+17, "half": 9e+18}, "with_1e20_defects_per_cm3": {"fall_at_300_K_percent": 86, "added_thermal_resistivity_at_300_K_m_K_per_kW": 2.8, "conductivity_at_300_K_with_part_of_the_scattering_W_per_m_K": {"the change of the bonds alone, as if the guest had no mass": 357}, "other_conductivities_W_per_m_K": {"at 200 K": {"pure": 4770, "with_defects": 475}, "at 400 K": {"pure": 1540, "with_defects": 286}, "at 600 K": {"pure": 964, "with_defects": 274}, "with boundaries that limit free paths to 20 nm, at 300 K": {"pure": 77.9, "with_defects": 53.4}, "with boundaries that limit free paths to 100 nm, at 300 K": {"pure": 314, "with_defects": 113}, "with boundaries that limit free paths to 1000 nm, at 300 K": {"pure": 1220, "with_defects": 169}}, "below_which_half_of_the_heat_is_carried_by_relaxation_times_at_300_K": {"frequency_THz": {"pure": 14}, "free_path_nm": {"pure": 500}}, "mean_scattering_rates_of_phonons_at_300_K_per_ns": {"4 THz": {"by_the_defects": 13, "by_their_bonds_alone": 6.7, "in_the_pure_crystal": 4.3}, "6 THz": {"by_the_defects": 780, "by_their_bonds_alone": 74, "in_the_pure_crystal": 8.7}, "8 THz": {"by_the_defects": 200, "by_their_bonds_alone": 550, "in_the_pure_crystal": 13}, "12 THz": {"by_the_defects": 350, "by_their_bonds_alone": 230, "in_the_pure_crystal": 19}, "16 THz": {"by_the_defects": 220, "by_their_bonds_alone": 220, "in_the_pure_crystal": 21}, "24 THz": {"by_the_defects": 190, "by_their_bonds_alone": 190, "in_the_pure_crystal": 40}}}, "lowest_resonance": {"frequency_THz": 6.2}, "the_guest's_neighbours": [{"to": "3 C", "distance_Å": 1.77, "stretching_constant_eV_per_Å2": 22.3}, {"to": "1 C", "distance_Å": 1.78, "stretching_constant_eV_per_Å2": 19.0}, {"to": "3 C", "distance_Å": 1.9, "stretching_constant_eV_per_Å2": 14.0}, {"to": "3 C", "distance_Å": 1.97, "stretching_constant_eV_per_Å2": 11.9}], "principal_stiffnesses_against_moving_that_atom_alone_eV_per_Å2": {"Fe": [52.0, 52.8, 52.8]}}, "HSE06": {"mean_conductivity_at_300_K_without_free_carriers_W_per_m_K": {"pure": 2510, "1e17 per cm³": 2460, "1e18 per cm³": 2160, "1e19 per cm³": 1160, "1e20 per cm³": 303, "1e21 per cm³": 71.5}, "defects_per_cm3_that_lower_it_by": {"a tenth": 6.5e+17, "half": 8.4e+18}, "with_1e20_defects_per_cm3": {"fall_at_300_K_percent": 88, "added_thermal_resistivity_at_300_K_m_K_per_kW": 2.9, "conductivity_at_300_K_with_part_of_the_scattering_W_per_m_K": {"the change of the bonds alone, as if the guest had no mass": 339}, "other_conductivities_W_per_m_K": {"at 200 K": {"pure": 5440, "with_defects": 386}, "at 400 K": {"pure": 1700, "with_defects": 302}, "at 600 K": {"pure": 1060, "with_defects": 303}, "with boundaries that limit free paths to 20 nm, at 300 K": {"pure": 79.3, "with_defects": 55.9}, "with boundaries that limit free paths to 100 nm, at 300 K": {"pure": 323, "with_defects": 123}, "with boundaries that limit free paths to 1000 nm, at 300 K": {"pure": 1300, "with_defects": 182}}, "below_which_half_of_the_heat_is_carried_by_relaxation_times_at_300_K": {"frequency_THz": {"pure": 14}, "free_path_nm": {"pure": 580}}, "mean_scattering_rates_of_phonons_at_300_K_per_ns": {"4 THz": {"by_the_defects": 120, "by_their_bonds_alone": 26, "in_the_pure_crystal": 3.3}, "6 THz": {"by_the_defects": 170, "by_their_bonds_alone": 890, "in_the_pure_crystal": 6.9}, "8 THz": {"by_the_defects": 140, "by_their_bonds_alone": 270, "in_the_pure_crystal": 11}, "12 THz": {"by_the_defects": 370, "by_their_bonds_alone": 230, "in_the_pure_crystal": 17}, "16 THz": {"by_the_defects": 190, "by_their_bonds_alone": 180, "in_the_pure_crystal": 19}, "24 THz": {"by_the_defects": 190, "by_their_bonds_alone": 170, "in_the_pure_crystal": 38}}}, "lowest_resonance": {"frequency_THz": 4.7}, "the_guest's_neighbours": [{"to": "3 C", "distance_Å": 1.74, "stretching_constant_eV_per_Å2": 24.4}, {"to": "1 C", "distance_Å": 1.76, "stretching_constant_eV_per_Å2": 19.9}, {"to": "3 C", "distance_Å": 1.88, "stretching_constant_eV_per_Å2": 16.6}, {"to": "3 C", "distance_Å": 1.93, "stretching_constant_eV_per_Å2": 14.6}], "principal_stiffnesses_against_moving_that_atom_alone_eV_per_Å2": {"Fe": [55.9, 56.5, 56.5]}}, "PBEsol": {"mean_conductivity_at_300_K_without_free_carriers_W_per_m_K": {"pure": 2220, "1e17 per cm³": 2190, "1e18 per cm³": 1940, "1e19 per cm³": 1080, "1e20 per cm³": 317, "1e21 per cm³": 89.0}, "defects_per_cm3_that_lower_it_by": {"a tenth": 7.5e+17, "half": 9.3e+18}, "with_1e20_defects_per_cm3": {"fall_at_300_K_percent": 86, "added_thermal_resistivity_at_300_K_m_K_per_kW": 2.7, "conductivity_at_300_K_with_part_of_the_scattering_W_per_m_K": {"the change of the bonds alone, as if the guest had no mass": 370}, "other_conductivities_W_per_m_K": {"at 200 K": {"pure": 4770, "with_defects": 493}, "at 400 K": {"pure": 1510, "with_defects": 289}, "at 600 K": {"pure": 934, "with_defects": 273}, "with boundaries that limit free paths to 20 nm, at 300 K": {"pure": 79.5, "with_defects": 54.6}, "with boundaries that limit free paths to 100 nm, at 300 K": {"pure": 319, "with_defects": 115}, "with boundaries that limit free paths to 1000 nm, at 300 K": {"pure": 1210, "with_defects": 172}}, "below_which_half_of_the_heat_is_carried_by_relaxation_times_at_300_K": {"frequency_THz": {"pure": 14}, "free_path_nm": {"pure": 490}}, "mean_scattering_rates_of_phonons_at_300_K_per_ns": {"4 THz": {"by_the_defects": 12, "by_their_bonds_alone": 6.4, "in_the_pure_crystal": 4.1}, "6 THz": {"by_the_defects": 650, "by_their_bonds_alone": 75, "in_the_pure_crystal": 8.2}, "8 THz": {"by_the_defects": 220, "by_their_bonds_alone": 500, "in_the_pure_crystal": 13}, "12 THz": {"by_the_defects": 310, "by_their_bonds_alone": 180, "in_the_pure_crystal": 19}, "16 THz": {"by_the_defects": 220, "by_their_bonds_alone": 220, "in_the_pure_crystal": 22}, "24 THz": {"by_the_defects": 200, "by_their_bonds_alone": 190, "in_the_pure_crystal": 42}}}, "lowest_resonance": {"frequency_THz": 6.1}, "the_guest's_neighbours": [{"to": "3 C", "distance_Å": 1.76, "stretching_constant_eV_per_Å2": 23.1}, {"to": "1 C", "distance_Å": 1.77, "stretching_constant_eV_per_Å2": 20.2}, {"to": "3 C", "distance_Å": 1.89, "stretching_constant_eV_per_Å2": 14.6}, {"to": "3 C", "distance_Å": 1.95, "stretching_constant_eV_per_Å2": 12.4}], "principal_stiffnesses_against_moving_that_atom_alone_eV_per_Å2": {"Fe": [51.7, 53.3, 53.3]}}}, "agreement": "At 300 K, 1e20 of these defects per cm³ lower the mean conductivity by 86% in r²SCAN, 88% in HSE06 and 86% in PBEsol. So the methods agree closely on the added resistivity, whose largest value is 1.07 times the smallest. The lowest resonance is at 6.2 THz in r²SCAN, 4.7 THz in HSE06 and 6.1 THz in PBEsol.", "structure": {"host": {"cell_in_Å": {"r²SCAN": {"a": 3.561}, "HSE06": {"a": 3.543}, "PBEsol": {"a": 3.555}}, "sites_in_r²SCAN": [["C", "8a", 0.125, 0.125, 0.125]], "origin_choice": 2, "starting_structure": "a measured one from the Crystallography Open Database"}, "the_guest's_place_in_r²SCAN_as_fractions_of_the_cell": [0.856, 0.356, 0.894], "nearby_atoms_in_r²SCAN_in_Å_from_the_guest_with_x_along_a_and_y_in_the_plane_of_a_and_b": [["Fe", 0.0, 0.0, 0.0], ["C", 1.17, -0.79, 1.07], ["C", -0.79, -1.07, -1.17], ["C", -1.07, 1.17, 0.79], ["C", 1.03, 1.03, -1.03], ["C", 0.22, -0.04, 1.88], ["C", -0.04, -1.88, -0.22], ["C", -1.88, 0.22, 0.04], ["C", 1.97, 0.08, -0.02], ["C", 0.02, 1.97, -0.08], ["C", 0.08, 0.02, -1.97]]}, "notes": {"on all the methods": ["These values are for this defect alone, spread at random, with no clusters or precipitates. The higher concentrations may be far more than the crystal can dissolve.", "A charged defect comes with free carriers or with other defects that balance its charge, and their own scattering is left out, as is any heat that carriers conduct. For a shallow dopant, the free carriers can scatter more than the dopant does.", "Spin–orbit coupling is left out.", "In r²SCAN, the added resistivity at 1e20 per cm³ changes by 1.2% without the finest mesh of wavevectors, by relaxation times.", "In the small supercell, one k-point leaves a force of up to 0.58 eV/Å in r²SCAN on the structure that was relaxed with several. So the defect feels its periodic images strongly there, and the other methods' differences from r²SCAN are less sure.", "The pure crystal's own force constants and scattering rates were calculated once beforehand, in 65 core-hours, which the runs below leave out.", "VASP prints its BRMIX warning once in a charged cell's first, rough run, since that starts from neutral atoms' density. That one is harmless."], "on r²SCAN": ["Left free, it lost some of the symmetry of r²SCAN's structure in the small supercell, but gained only 1 meV by that. The single k-point lacks that symmetry too and is the likely cause, so it was relaxed again with the symmetry held, and that is the structure used."], "on HSE06": ["Left free, it lost some of the symmetry of r²SCAN's structure in the small supercell, but gained only 6 meV by that. The single k-point lacks that symmetry too and is the likely cause, so it was relaxed again with the symmetry held, and that is the structure used."]}, "run_times": ["r²SCAN relaxation in VASP (65 atoms): 357 s on 32 vCPUs (AMD EPYC).", "r²SCAN relaxation in VASP, 3 runs (65 to 217 atoms): 38 to 1,012 s each on 16 vCPUs (AMD EPYC).", "r²SCAN force constants in VASP, 4 runs (65 to 217 atoms): 621 to 2,457 s each on 16 vCPUs (AMD EPYC, Intel Xeon).", "the change in the force constants, and the supercell's stability, 4 runs: 1 to 2 s each on 4 vCPUs (AMD EPYC, Intel Xeon).", "the T-matrix, and the Boltzmann equation in phono3py, 3 runs: 267 to 399 s each on 16 vCPUs (AMD EPYC, Intel Xeon).", "the scattering's phase shifts, for any resonances, 3 runs: 58 to 92 s each on 16 vCPUs (AMD EPYC, Intel Xeon).", "HSE06 relaxation in VASP, 2 runs (65 atoms): 877 to 945 s each on 16 vCPUs (AMD EPYC).", "HSE06 force constants in VASP (65 atoms): 3,518 s on 16 vCPUs (Intel Xeon).", "PBEsol relaxation in VASP (65 atoms): 69 s on 16 vCPUs (AMD EPYC).", "PBEsol force constants in VASP (65 atoms): 272 s on 16 vCPUs (AMD EPYC)."]}